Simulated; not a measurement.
{"formula": "K3Bi3TiS8", "space_group": "R-3m", "property": "electric field gradients and quadrupole couplings", "method": {"name": "r²SCAN+rVV10", "program": "dft", "known_error": "In our tests on 74 crystals, 83 quadrupole couplings of various elements lay typically 10% from the measured ones, and within 25% four times in five, though small ones can be far off."}, "notes": ["The gradients are for atoms at rest. Vzz is the tensor's principal value of largest size. A coupling is the size of eQVzz/h, for the isotope's tabulated quadrupole moment Q (Stone, IAEA, INDC(NDS)-0833, 2021, and for Bi arXiv:2503.19488). A site's number counts its element's sites in the structure's order. The gradients are calculated with harder PAW data than usual, which can change the gradients at elements other than Bi by about a tenth.", "Spin–orbit coupling is left out, which can move the gradients at and beside Bi. In our tests it moved some heavy elements' by next to nothing, and Bi's in Bi₂Se₃ by over half.", "The remaining notes are on the crystal's structure and ground state.", "With spin–orbit coupling a gap in r²SCAN+rVV10 is usually too narrow, so it needn't be nearer the real one than the gap without."], "caution": "Some of these results are doubtful; see the notes after them.", "values": {"sites": {"K": {"Vzz_1e21_V_per_m2": -2.02, "asymmetry": 0.12, "isotope": "39K", "quadrupole_coupling_size_MHz": 2.95, "highest_NQR_line_MHz": 1.48}, "Bi": {"Vzz_1e21_V_per_m2": -3.65, "asymmetry": 0.88, "Vzz_axis": "at 63° to its shortest bond (to S)", "isotope": "209Bi", "quadrupole_coupling_size_MHz": 37.2, "highest_NQR_line_MHz": 5.8}, "Ti": {"Vzz_1e21_V_per_m2": 0.88, "asymmetry": 0.0, "isotope": "49Ti", "quadrupole_coupling_size_MHz": 5.27, "highest_NQR_line_MHz": 1.13}, "S1": {"Vzz_1e21_V_per_m2": 0.41, "asymmetry": 0.0, "isotope": "33S", "quadrupole_coupling_size_MHz": 0.68, "highest_NQR_line_MHz": 0.34}, "S2": {"Vzz_1e21_V_per_m2": -4.19, "asymmetry": 0.37, "isotope": "33S", "quadrupole_coupling_size_MHz": 7.03, "highest_NQR_line_MHz": 3.6}}}, "structure": {"cell": {"a": 7.935, "c": 22.338}, "sites": [["K", "9d", 0.5, 0, 0.5], ["Bi", "9e", 0.5, 0, 0], ["Ti", "3a", 0, 0, 0], ["S", "6c", 0, 0, 0.261], ["S", "18h", 0.1488, 0.8512, 0.0637]], "relaxed_in": "r²SCAN+rVV10", "starting_structure": "a calculated one from the Alexandria database"}, "ground_state": {"method": "r²SCAN+rVV10", "program": "dft", "energy_above_hull_meV_per_atom": 24, "magnetic_order": "none"}, "notes_on_the_results": {"notes": ["By Löwdin's projections, Bi's p orbital along the axis of Vzz holds 0.72 electrons, and the two across it 0.71 each on average. These counts move charge from anions to cations, so they compare only between sites with like neighbours, and to about 0.03 electron. In our tests an imbalance of under 0.2 electron followed the gradient poorly.", "Where the asymmetry is near 1, Vzz's sign and axis say little.", "The remaining notes are on the crystal's structure and ground state.", "Spin–orbit coupling narrows the gap in r²SCAN+rVV10 little, if at all. In our tests on such compounds of Pb, Bi or Po, that gap was typically 20 to 30% narrower than HSE06's, which may itself be too wide."]}, "run_times": {"this_property": ["r²SCAN+rVV10 single point with electric field gradients (15 atoms, 100 k-points, 800 eV cutoff): 49 s on 4 vCPUs (AMD EPYC).", "r²SCAN+rVV10 single point (15 atoms, 100 k-points): 29 s on 4 vCPUs (Intel Xeon).", "Together these used 5.2 vCPU-minutes."]}}